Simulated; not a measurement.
{"formula": "YFeGe2O7", "space_group": "C2/m", "property": "dielectric response", "method": {"name": "r²SCAN+U (U = 2.5 eV on Fe) finite displacements for the vibrations and the Born charges, by forces and Berry phases, and HSE06 perturbation theory for the electronic permittivity, at 0 K, in its magnetic order", "program": "dft", "known_error": "In our tests of this method on magnetic insulators in which HSE06 gave a value, most of them with a U, the electronic permittivity was typically 5% from the measured one (12 crystals, whose mean errors reached 10%), and the static one typically 7% (15, many measured at room temperature, whose mean errors reached 21%)."}, "notes": ["Perturbation theory here doesn't take r²SCAN with spin, so the electronic permittivity is HSE06's, on the same structure.", "The indices and the reflectance, at normal incidence, hold well below the gap and above the vibrations, and the polarisability is by Clausius and Mossotti's relation. A single permittivity is a mean over directions, and the single index and the reflectance follow from the mean electronic permittivity. The principal indices are listed lowest first, and the birefringence is their spread.", "Tensors have x along a and y in the plane of a and b, and a Born tensor is that of the atom at its site's listed position, with a row for each direction of the field. An element's sites are numbered in the structure's order.", "The listed frequencies are harmonic, at Γ and transverse, with each degenerate set given once. Stability away from Γ wasn't calculated.", "The remaining notes are on the crystal's structure and ground state.", "In our tests on oxides, the gap in r²SCAN with a U missed measured ones by 0.5 eV on average, and was about as often too wide as too narrow.", "r²SCAN+U can choose the wrong magnetic order, or give one to a crystal that really has none."], "values": {"static_permittivity": 13.4, "electronic_permittivity": 3.66, "ionic_permittivity": 9.71, "refractive_index": 1.91, "principal_refractive_indices": [1.888, 1.908, 1.946], "birefringence": 0.058, "reflectance_below_the_gap": 0.098, "electronic_polarisability_Å3_per_formula_unit": 15.3, "static_permittivity_tensor": [[10.2, 0, 0.4], [0, 13.7, 0], [0.4, 0, 16.2]], "electronic_permittivity_tensor": [[3.72, 0, -0.1], [0, 3.64, 0], [-0.1, 0, 3.63]], "born_charges_e": [{"site": "Y", "mean": 3.87, "tensor": [[3.9, 0, -0.54], [0, 3.8, 0], [-0.56, 0, 3.91]]}, {"site": "Fe", "mean": 3.59, "tensor": [[3.61, 0, -0.32], [0, 3.61, 0], [-0.11, 0, 3.55]]}, {"site": "Ge1", "mean": 3.74, "tensor": [[3.95, 0, 0.26], [0, 3.65, 0], [0.16, 0, 3.63]]}, {"site": "Ge2", "mean": 3.68, "tensor": [[3.64, 0, -0.09], [0, 3.29, 0], [-0.23, 0, 4.12]]}, {"site": "O1", "mean": -2.18, "tensor": [[-2.86, 0, -0.16], [0, -2.2, 0], [-0.29, 0, -1.48]]}, {"site": "O2", "mean": -2.08, "tensor": [[-1.54, 0, 0.27], [0, -1.44, 0], [0.42, 0, -3.26]]}, {"site": "O3", "mean": -2.2, "tensor": [[-2.93, 0, 0.16], [0, -2.05, 0], [0.26, 0, -1.64]]}, {"site": "O4", "mean": -2.09, "tensor": [[-1.8, -0.6, 0.12], [-0.66, -1.95, -0.1], [0.14, -0.11, -2.52]]}, {"site": "O5", "mean": -2.12, "tensor": [[-2.08, 0.83, 0.09], [1.02, -2.38, 0.15], [0.03, 0.19, -1.9]]}], "infrared_active_frequencies_cm-1": [78, 117, 133, 149, 179, 191, 198, 220, 246, 259, 272, 274, 307, 310, 339, 357, 357, 398, 406, 456, 466, 529, 578, 684, 719, 724, 784, 807, 827, 868], "permittivity_that_each_adds": [1.34, 0.09, 1.09, 0.13, 0.66, 0.99, 0.1, 0.47, 0.64, 0.08, 0.59, 0.13, 0.09, 0.38, 0.37, 0.05, 0.43, 0.22, 0.03, 0.49, 0.12, 0.36, 0.05, 0.25, 0.28, 0.13, 0.07, 0.03, 0.0, 0.04], "other_optical_frequencies_cm-1": [64, 77, 110, 115, 141, 147, 179, 188, 188, 207, 227, 242, 269, 299, 302, 307, 322, 328, 370, 394, 419, 424, 463, 489, 534, 551, 703, 712, 753, 782, 807, 841, 873], "highest_polar_longitudinal_frequency_cm-1": 898}, "structure": {"cell": {"a": 10.761, "b": 8.515, "c": 6.712, "beta": 117.64}, "sites": [["Y", "4g", 0, 0.2112, 0], ["Fe", "4h", 0, 0.3029, 0.5], ["Ge", "4i", 0.2211, 0, 0.516], ["Ge", "4i", 0.3006, 0, 0.0707], ["O", "4i", 0.1303, 0, 0.0297], ["O", "4i", 0.3167, 0, 0.8142], ["O", "4i", 0.3682, 0, 0.4648], ["O", "8j", 0.1122, 0.3217, 0.8297], ["O", "8j", 0.1125, 0.1649, 0.4036]], "relaxed_in": "r²SCAN+U (U = 2.5 eV on Fe)", "starting_structure": "a measured one from the Crystallography Open Database"}, "ground_state": {"method": "r²SCAN+U", "program": "dft", "energy_above_hull_meV_per_atom": 24, "magnetic_order": "antiferromagnetic"}, "notes_on_the_results": {"notes": ["Of the 9.71 that the ions add to the mean permittivity, 1.34 comes from the vibration at 78 cm⁻¹ (kinetic energy 51% O and 42% Y), 1.09 from that at 133 cm⁻¹ (47% O, 24% Ge, 17% Y and 11% Fe) and 0.99 from that at 191 cm⁻¹ (45% O, 28% Ge and 19% Y). The polar vibrations' mean frequency, weighted by what each adds and taken over inverse squares, is 157 cm⁻¹.", "The lowest optical vibration's kinetic energy is 60% O, 20% Y and 13% Ge, and the highest one's 97% O.", "The structure's symmetry forbids piezoelectricity.", "For comparison, the crystal was relaxed again and calculated wholly in PBEsol, with a U of 3.5 eV on Fe. Its volume there is 0.3% smaller. Its gap on the k-mesh is then 2.33 eV. That gives a mean electronic permittivity of 4.38 and a static one of 15.2, with the lowest vibration at 58 cm⁻¹. That relaxation, and any run in PBEsol with phonons or Berry phases, count in this record's times, but not in its values.", "The remaining notes are on the crystal's structure and ground state.", "The crystal's relaxation began in space group P2_1/m with 44 atoms in the primitive cell, and ended within 0.03 Å of the higher symmetry of space group C2/m."]}, "run_times": {"this_property": ["r²SCAN+U finite-difference Γ-point phonons with their ground state (44 atoms, 18 k-points, spin-polarised): 17 min on 16 vCPUs (AMD EPYC).", "r²SCAN+U single point with Berry-phase polarisation, 39 runs (44 atoms, 3×3×3 k-mesh, spin-polarised): 21 to 53 s each on 16 vCPUs (AMD EPYC), summing to 24 min.", "HSE06 single point (44 atoms, 9 k-points, spin-polarised): 81 s on 16 vCPUs (AMD EPYC).", "HSE06 DFPT permittivity and Born charges with their ground state (44 atoms, 9 k-points, further k-points of its own for the field's response, spin-polarised): 11 min on 32 vCPUs (AMD EPYC).", "PBEsol+U single point, 3 runs (spin-polarised): from 32 s (44 atoms, 75 k-points) to 51 s (88 atoms, 36 k-points) on 16 vCPUs (AMD EPYC), summing to 2.0 min.", "PBEsol+U relaxation (88 atoms, 12 k-points, spin-polarised, 8 steps): 64 s on 16 vCPUs (AMD EPYC).", "PBEsol+U single point with band energies, 2 runs (44 atoms, 75 k-points, spin-polarised): 45 s (bands at 34 k-points) and 53 s (bands at 53 k-points) on 16 vCPUs (AMD EPYC).", "PBEsol+U DFPT Γ-point phonons, permittivity and Born charges with their ground state (44 atoms, 30 k-points, further k-points of its own for the field's response, spin-polarised): 7.9 min on 16 vCPUs (AMD EPYC).", "Together these used 21 vCPU-hours."]}}